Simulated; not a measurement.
{"title": "A matched pair for the selective deposition of HfO₂: Hf(NMe₂)₄, with aniline as the inhibitor, on oxidised TiN and on HfO₂", "precursor": "Hf(NMe₂)₄ [tetrakis(dimethylamido)hafnium]", "inhibitor": "aniline", "co-reactant": "H₂O [water]", "series": ["Selective deposition: Hf(NMe₂)₄ [tetrakis(dimethylamido)hafnium], after aniline, on two surfaces. The first is each member in turn, and the second is amorphous HfO₂ with 6.7 OH per nm²", "Selective deposition: Hf(NMe₂)₄ [tetrakis(dimethylamido)hafnium], after each inhibitor, on two surfaces. The first is TiN(111), with a full layer of O in the places of the next N, and H on one O in three, and the second is amorphous HfO₂ with 6.7 OH per nm²"], "method": "Plane-wave PAW DFT, on periodic slabs. Learned potentials quenched any glass and proposed the poses and paths, and r²SCAN+rVV10 refined the lowest, so it gives the structures, bond lengths and charges. The other functionals' energies are single points on those structures, with hybrids only where the slab has a gap. A lower pose or path may exist, and only a few sorts of first reaction were searched. On a layer those were up to three sorts at what is left of the surface, and one attack on the inhibitor.", "known_errors": "Such calculations failed our test of whether they predict a measured selectivity. A kinetic rule, which we fixed beforehand, turned their energies into a call of growth on one surface, on the other, or with no selectivity. It was right for 22 of 50 published cases (44%), where always saying “no selectivity” is right for 25. Of the 25 selective cases it got 6 and had 3 backwards, and it called 9 of the other 25 selective. Where all the functionals agreed it was right for 19 of 38. On 24 further cases it got 11, as does that same guess. This tests the slabs, the energies and that rule together, and says nothing of any one energy's accuracy. The simpler comparisons of rates that are given here weren't tested themselves, and neither they nor the methods' agreement should be read as a forecast of whether or where a film grows. Each surface is one small, ideal patch, which is taken to stay as it is. A rate is that of the most reactive site that was found, however scarce, so a face with few such sites can seem as reactive as one with many. Steps, grain boundaries, dirt, later reactions, the precursor's decomposition in the gas and the growth of nuclei are left out, so a ratio of first steps' rates isn't a film's selectivity. This method's transition states missed our check against measurements: r²SCAN+rVV10 put 18 of 19, mostly of small molecules on silicon and metals, lower against the gas than experiments do, and was off by 0.38 eV on average (76% of their mean size, or 3.7 decades in a rate at 250 °C), and rev-vdW-DF2 by 0.30 eV (59%). A second check judged r²SCAN+rVV10's mean errors by pass marks that we fixed beforehand. Its measurements are mostly of small molecules, and its desorptions mostly of weakly bound ones, near 200 K. The 55 free-energy barriers to desorption from metals were 22% off, mostly too high, which passes, but is no better than guessing one value for all (rev-vdW-DF2 was 30% off, mostly too low, and misses). Without Au and Ag r²SCAN+rVV10's error is 32%, which would miss. The 31 on bare oxides and graphite were 18% off, which passes (rev-vdW-DF2 was 29% off, and misses). The 20 prefactors of desorption were 1.5 decades off, mostly too high, which only just passes, but is no better than guessing one value for all. The 16 free-energy barriers to a first reaction on metals were 26% off, mostly too low, which misses (rev-vdW-DF2 was 26% off, mostly too low, and misses). The 14 free-energy barriers to a layer's decomposition on metals were 51% off, mostly too high, which misses, and is no better than guessing one value for all (rev-vdW-DF2 was 50% off, and misses). The worst was four times too high, in a perfect layer that left its fragments no free site, and 3 more layers gave no value. The 10 chances that a precursor reacts at a collision were 4.2 decades off, too high in 8, which misses, and is no better than guessing one value for all (rev-vdW-DF2 was 4.0 decades off, too high in 8, and misses). About half of those references are our estimates from the dose that saturates a face, whereas the calculation is for its best site. The 12 chances that H₂ or CH₄ reacts at a collision with a metal were 1.6 decades off, too high in 12, which passes (rev-vdW-DF2 was 1.0 decades off, too high in 10, and passes). The 43 full layers' densities were 27% off, which misses. On metals the outcome was right for 42 of 43 molecules that react on heating, and 18 of 27 that leave whole, which misses. Another 5 of its slowest cases hadn't ended. No rate was checked for a precursor of Mo, Ru or Hf, on a native oxide, or for any precursor on a layer. Our oxidised TiN ends in a closed, ordered layer, in which each O is bonded to three Ti, with no terminal OH or open Ti. In r²SCAN+rVV10 at 250 °C, eight inhibitors reacted 3 to 26 decades more slowly on it than on our amorphous TiO₂, so a real, disordered oxide on TiN may be far more reactive.", "definitions": "Energies are electronic ones, in eV, with no zero-point term. A binding energy, a top and a reaction energy count from the surface and the molecule apart, and are negative where they lie lower. A reaction's top is its highest saddle, or what stands in for one, and its products may lie higher still. Its barrier is that top above the whole molecule's bound state, as it's given. No barrier was searched between that state and the gas or a path's start, so the desorption barrier is taken as the binding's size. A reaction's values are those of the site where its path was followed, and its product may lie lower at another. A table of the fastest reaction's rates takes each method's own fastest at each temperature. But on a layer each reaction's way in from the gas was followed too, and gives the top where it's the harder step. A layer's loss counts from the intact layer, with any co-reactant apart. It's that of one of the better-held molecules, so a weaker one may go sooner, and the last ones later. A method that has no value for it is given r²SCAN+rVV10's in the fates. Those and the uptakes are a freshly dosed layer's, before any co-reactant. A star marks what is bound to the surface, and ·H a molecule or ligand that has taken up a hydrogen.", "rates": {"about": "Rates are by transition-state theory, from each named method's energies on r²SCAN+rVV10's structures, with a value for each temperature. The spread is the range of the methods' logarithms. rev-vdW-DF2 and optB88-vdW are close kin, so their agreement shows little. Gases are ideal, with their translation, rigid rotation, symmetry number and spin. Calculated vibrations are r²SCAN+rVV10's harmonic ones, of the whole molecule and of the surface's light atoms that it engages. A small imaginary one counts as real, and any under 50 cm⁻¹ is raised to that. Estimated vibrations come from a rule of ours, which turns a gas's rigid motions into soft vibrations and is fitted to calculated ones, so their prefactors are only typical ones. On 919 calculated states, most of them outside that fit, it misses the free energy's thermal part by 12% on average (about 13-fold in a rate at 280 °C), and by far more with bulky ligands, so it's shifted to match a like calculated state where there is one. For a bulky precursor that is bonded or reacting on an insulator's layer, that shift instead comes from fits of ours to how tightly its structure is held, made on about 4,000 calculated states. With each face left out in turn, they miss those states' thermal part by 5% on average (about threefold in a rate at 250 °C). They're less sure in the most crowded states, and at a top that is no saddle. Every site is taken to cover 0.2 nm², to match the calculated one, to ignore its neighbours and to trap each molecule that strikes it while it's empty. Desorption follows from that by detailed balance. “At once” marks a constant over kT/h, about 10¹³ s⁻¹, where this theory fails and no spread is given. A reaction's rate is how fast an unreacted site is converted for good, if that were its only reaction. A product can fall back until its by-product leaves, or until a further step uses it up, which is assumed to take a second. Only the time that a site spends unreacted is counted, so a rate can exceed that step's. A reaction with no barrier, whose product lies below the bound molecule, is taken straight from the gas, with no wait as that molecule, so its rate is an upper limit. A layer's group that leaves as a molecule counts as lost only once it's in the gas. The rate includes the wait for a molecule, so it can't exceed the collisions, and methods that all reach that limit may still differ on the barrier. Tunnelling, other conformers and a weakly bound molecule's free gliding are left out, so the spread isn't the whole error. These are single steps on an ideal face, and not rates of growth.", "celsius": [150, 250, 350], "pressures_Pa": {"precursor": 10, "inhibitor": 100, "co-reactant": 100}}, "surfaces": {"oxidised TiN": {"is": "TiN(111), with a full layer of O in the places of the next N, and H on one O in three", "note": "The full, ordered layer is an idealised ending.", "work_function_eV": {"r²SCAN+rVV10": 3.53}}, "HfO₂": {"is": "amorphous HfO₂ with 6.7 OH per nm²", "note": "This is one patch of 1.2 nm² of one glass, whose sites differ from each other and from other patches'.", "slab's_band_edges_from_the_vacuum_eV": {"r²SCAN+rVV10": {"highest_filled": -5.69, "lowest_empty": -1.4}, "HSE06-D3(BJ)": {"highest_filled": -6.39, "lowest_empty": -1.07}}}}, "precursor_on_the_clean_surfaces": {"oxidised TiN": {"cell": "0.93 nm², 112 atoms before the gas, 3×3 k-points and 540 eV", "doubts": ["Some of these results are doubtful; see the notes after them."], "whole_molecule": {"held_by": "no bond or hydrogen bond, going by distances", "shortest_distances_Å": {"its H to the face's H": 2.07}, "bader_charge_of_the_bound_molecule_e": 0.02, "binding_energy_eV": {"r²SCAN+rVV10": -0.66, "rev-vdW-DF2": -0.55, "optB88-vdW": -0.79, "spread": "0.24 eV (36%)"}, "vibrations": "calculated", "desorption": {"log10_rate_constant_per_second": {"r²SCAN+rVV10": [11.6, 12.9, "at once"], "rev-vdW-DF2": ["at once", "at once", "at once"], "optB88-vdW": [10.1, 11.7, 12.7]}}}, "fastest_reaction_by_r²SCAN+rVV10_at_250_C": {"equation": "O–H* + Hf(NMe₂)₄ → O–Hf(NMe₂)₃* + HNMe₂, with further changes of bonds", "doubts": ["Some of these results are doubtful; see the notes after them."], "sort": "exchange of its NMe₂ with the face's O–H", "desorption_barrier_of_the_by_product_eV": "The products lie under 0.1 eV higher apart than where the path ended, which may be a strained state.", "vibrations": "calculated", "notes_on_the_results": {"doubts": ["No barrier was found on the path to its product, so its rate is an upper limit.", "Bonds other than its own changed too, and the energies include that.", "On its path the molecule comes near its periodic image, so the values include that contact."]}}, "notes_on_the_results": {"doubts": ["The search for poses also met a reacted state (Hf(NMe₂)₄ → HfC₈H₂₄N₄(H₂)*, with what it took from the face in brackets) at about -3.7 eV in r²SCAN+rVV10, below the bound molecule and every product on the surface that is given. No path to it is given, so the molecule may be held more firmly than these values and rates suggest."]}}, "HfO₂": {"cell": "1.19 nm², 105 atoms before the gas, 1×1 k-points and 540 eV", "doubts": ["Some of these results are doubtful; see the notes after them."], "whole_molecule": {"held_by": "1 bond between its Hf and the face's O, 1 bond between its N and the face's Hf and 1 hydrogen bond between its N and the face's H", "shortest_distances_Å": {"its Hf to the face's O": 2.13, "its N to the face's Hf": 2.33, "its N to the face's H": 1.88}, "its_most_stretched_bond": "Hf–N, by 11%", "bader_charge_of_the_bound_molecule_e": 0.07, "binding_energy_eV": {"r²SCAN+rVV10": -2.19, "rev-vdW-DF2": -1.83, "optB88-vdW": -2.14, "HSE06-D3(BJ)": -2.18, "ωB97M-V": -2.24, "spread": "0.41 eV (19%)"}, "vibrations": "calculated", "desorption": {"log10_rate_constant_per_second": {"r²SCAN+rVV10": [-2.5, 2.2, 5.5], "rev-vdW-DF2": [5.7, 8.3], "optB88-vdW": [-1.9, 2.7, 5.9], "HSE06-D3(BJ)": [-2.4, 2.3, 5.5], "ωB97M-V": [-3.2, 5.0]}}}, "fastest_reaction_by_r²SCAN+rVV10_at_250_C": {"equation": "O–H* + Hf(NMe₂)₄ → O–Hf(NMe₂)₃* + HNMe₂", "doubts": ["Some of these results are doubtful; see the notes after them."], "sort": "exchange of its NMe₂ with the face's O–H", "lengths_at_its_top_Å": {"O–H, parting": 1.1, "Hf–O, forming": 2.56}, "desorption_barrier_of_the_by_product_eV": {"r²SCAN+rVV10": 1.08, "rev-vdW-DF2": 0.94, "optB88-vdW": 1.08, "HSE06-D3(BJ)": 0.92, "ωB97M-V": 1.17, "spread": "0.25 eV (23%)"}, "vibrations": "calculated and estimated", "notes_on_the_results": {"doubts": ["Another proposed path, which might be lower, came to nothing in DFT."]}}, "other_reactions": [{"equation": "Hf(NMe₂)₄ → HfC₈H₂₄N₄(H)*, with what it took from the face in brackets", "no_result": "DFT followed it, but its top, its product or its rate was unsound, so its values are left out. As calculated it wasn't clearly faster than those that are given, though it might be."}, {"equation": "Hf(NMe₂)₄ → Hf(NMe₂)₃* + NMe₂*", "no_result": "DFT followed it, but its top, its product or its rate was unsound, so its values are left out. As calculated it wasn't clearly faster than those that are given, though it might be."}], "notes_on_the_results": {"doubts": ["The face has rearranged under the bound molecule, in that 1 of its Hf–O bonds parted. The binding includes that, and no barrier to it was searched for."]}}}, "inhibitor_on_the_clean_surfaces": {"oxidised TiN": {"cell": "0.93 nm², 112 atoms before the gas, 3×3 k-points and 540 eV", "whole_molecule": {"held_by": "1 hydrogen bond between its N and the face's H", "shortest_distances_Å": {"its N to the face's H": 1.72}, "bader_charge_of_the_bound_molecule_e": 0.1, "binding_energy_eV": {"r²SCAN+rVV10": -0.91, "rev-vdW-DF2": -0.86, "optB88-vdW": -1.03, "spread": "0.17 eV (19%)"}, "vibrations": "calculated", "desorption": {"log10_prefactor_per_second_at_250_C": 17.3, "log10_rate_constant_per_second": {"r²SCAN+rVV10": [7.6, 9.5, 10.7], "rev-vdW-DF2": [8.2, 9.9, 11.1], "optB88-vdW": [6.1, 8.3, 9.7], "spread": [2.1, 1.6, 1.4]}}}, "fastest_reaction_by_r²SCAN+rVV10_at_250_C": {"equation": "OH* + aniline → NHPh* + H₂O", "sort": "condensation of its N–H with the face's O–H group", "lengths_at_its_top_Å": {"N–H, parting": 1.69, "H–O, forming": 0.99, "Ti–N, forming": 2.15}, "reaction_energy_with_the_by_product_in_the_gas_eV": {"r²SCAN+rVV10": 1.29, "rev-vdW-DF2": 1.25, "optB88-vdW": 1.18, "spread": "0.11 eV (9%)"}, "desorption_barrier_of_the_by_product_eV": {"r²SCAN+rVV10": 0.7, "rev-vdW-DF2": 0.64, "optB88-vdW": 0.67, "spread": "0.06 eV (9%)"}, "vibrations": "calculated", "log10_prefactor_per_second_at_250_C": 12.2}}, "HfO₂": {"cell": "1.19 nm², 105 atoms before the gas, 1×1 k-points and 540 eV", "whole_molecule": {"held_by": "1 bond between its N and the face's Hf and 1 hydrogen bond between its H and the face's O", "shortest_distances_Å": {"its N to the face's Hf": 2.45, "its H to the face's O": 1.93}, "bader_charge_of_the_bound_molecule_e": 0.05, "binding_energy_eV": {"r²SCAN+rVV10": -1.4, "rev-vdW-DF2": -1.18, "optB88-vdW": -1.42, "HSE06-D3(BJ)": -1.54}, "vibrations": "calculated", "desorption": {"log10_prefactor_per_second_at_250_C": 18.3, "log10_rate_constant_per_second": {"r²SCAN+rVV10": [3.1, 6.0, 8.0], "rev-vdW-DF2": [5.7, 8.1, 9.7], "optB88-vdW": [2.8, 5.8, 7.8], "HSE06-D3(BJ)": [1.4, 4.7, 6.9], "ωB97M-V": [1.9, 5.1, 7.2], "spread": [3.4, 2.8]}}}, "fastest_reaction_by_r²SCAN+rVV10_at_250_C": {"equation": "OH* + aniline → NHPh* + H₂O", "sort": "condensation of its N–H with the face's O–H group", "lengths_at_its_top_Å": {"N–H, parting": 1.44, "H–O, forming": 1.11, "Hf–N, forming": 2.28}, "reaction_energy_with_the_by_product_in_the_gas_eV": {"r²SCAN+rVV10": 0.28, "rev-vdW-DF2": 0.39, "optB88-vdW": 0.29, "HSE06-D3(BJ)": 0.1, "ωB97M-V": 0.25, "spread": "0.29 eV (104%)"}, "desorption_barrier_of_the_by_product_eV": {"r²SCAN+rVV10": 0.63, "rev-vdW-DF2": 0.58, "optB88-vdW": 0.65, "HSE06-D3(BJ)": 0.58, "ωB97M-V": 0.6, "spread": "0.07 eV (11%)"}, "vibrations": "calculated", "log10_prefactor_per_second_at_250_C": 13.2}, "other_reactions": [{"equation": "aniline → aniline*, which only swaps a proton with the face", "doubts": ["Some of these results are doubtful; see the notes after them."], "r²SCAN+rVV10": {"reaction_energy_eV": -1.37}, "notes_on_the_results": {"doubts": ["At 250 °C its product mostly falls back.", "Its saddle is very loose, or another motion's.", "Bonds other than its own changed too, and the energies include that.", "Its product is the whole molecule again, so its energy is no scission's, and its rate is only that of the swap."]}}]}}, "inhibitor_layers": {"oxidised TiN": {"no_layer": "No layer was built, since by r²SCAN+rVV10 the whole molecule leaves within a second even at 100 °C, and no reaction that was found would leave a lasting product within an hour at 1 kPa and up to 400 °C."}, "HfO₂": {"form": "a layer of C₆H₆N from aniline, held by N–Hf bonds, in place of some of the face's OH (aniline + OH* → C₆H₆N* + H₂O)", "molecules_in_the_cell": 5, "molecules_per_nm2": 4.2, "height_Å": 4.2, "bonds_to_the_face": {"N–Hf": {"for_each_molecule": 1.6, "mean_Å": 2.26}}, "share_of_the_face_hidden_from_above": 0.95, "widest_opening_from_above_Å": 1.2, "widest_opening_with_one_missing_Å": 2.3, "face's_protons_left_in_the_cell": {"O–H": 3}, "energy_of_adding_the_first_eV": {"r²SCAN+rVV10": 0.23, "rev-vdW-DF2": 0.34, "optB88-vdW": 0.24, "HSE06-D3(BJ)": 0.04, "ωB97M-V": 0.19, "spread": "0.30 eV (130%)"}, "loss_by_heat": {"equation": "C₆H₆N* + H* → aniline", "doubts": ["Some of these results are doubtful; see the notes after them."], "reaction_energy_with_the_by_product_in_the_gas_eV": {"r²SCAN+rVV10": 1.11, "rev-vdW-DF2": 0.84, "optB88-vdW": 1.06, "HSE06-D3(BJ)": 1.26, "ωB97M-V": 1.13, "spread": "0.42 eV (38%)"}, "vibrations": "calculated and estimated", "log10_rate_per_molecule_per_second": {"r²SCAN+rVV10": [4.8, 6.9], "rev-vdW-DF2": [6.7, 8.0], "optB88-vdW": [0.9, 4.2, 6.4], "HSE06-D3(BJ)": [0.2, 3.6, 5.9], "ωB97M-V": [0.3, 3.7, 6.0]}, "notes_on_the_results": {"doubts": ["A stretch of its way has no located saddle, and a higher one may lie there.", "Its top has no imaginary vibration among the atoms that were moved, so it's very flat, or needs more of the face to move.", "The layer is crowded, in that its weakest molecule gains 0.5 eV less than a lone one in r²SCAN+rVV10. Any one molecule's loss can relieve that, so a fast loss may only thin the layer."]}}, "loss_by_H₂O": {"equation": "C₆H₆N* + H₂O → aniline + OH*", "doubts": ["Some of these results are doubtful; see the notes after them."], "reaction_energy_with_the_by_product_in_the_gas_eV": {"r²SCAN+rVV10": -0.2, "rev-vdW-DF2": -0.23, "optB88-vdW": -0.03, "HSE06-D3(BJ)": 0.04, "ωB97M-V": -0.04, "spread": "0.27 eV (135%)"}, "vibrations": "calculated", "log10_rate_per_molecule_per_second": {"r²SCAN+rVV10": [4.2, 4.4, 4.0], "rev-vdW-DF2": [3.8, 3.4, 3.1], "optB88-vdW": [4.4, 4.0, 3.7], "HSE06-D3(BJ)": [3.1, 2.9, 2.7], "ωB97M-V": [3.3, 3.4, 3.1]}, "notes_on_the_results": {"doubts": ["A stretch of its way has no located saddle, and a higher one may lie there.", "One of its bonds parts where no saddle was located, so its saddle is that of another stage.", "The layer is crowded, in that its weakest molecule gains 0.5 eV less than a lone one in r²SCAN+rVV10. Any one molecule's loss can relieve that, so a fast loss may only thin the layer."]}}, "notes_on_the_results": {"doubts": ["At 200 °C, with the inhibitor at 100 Pa and what it gives off at 0.1 Pa, this layer's free energy is about 1.2 eV a cell above that of the clean face, by r²SCAN+rVV10 and a lone molecule's thermal terms. So it would fill only with more of the inhibitor, or less of that gas."]}}}, "comparison": {"about": "These are calculated steps on ideal slabs, and no forecast of whether or where a film grows, even where the methods agree. A rule that we built on such steps called 22 of 50 published cases of selective deposition rightly (44%), where always saying “no selectivity” gets 25. What follows comes from the same states as the rates above. The precursor's uptake is how often an empty site gains it for at least a second. Where the bound molecule stays that long, every collision is assumed to count, less any that a calculated saddle before that state turns back. Otherwise it's the collisions times the chance of its likeliest reaction that leaves its central atom there. It has a range where a product can fall back or carry that atom off, or where the whole molecule, if it ignored its neighbours, would fill most sites but leaves within a second, as the further step that uses that state up takes a second or no time. Where r²SCAN+rVV10 has a by-product leave within that second, its calculated exit is the further step, and gives no range. By our own criterion the inhibitor stays where a lone molecule takes the layer's form within 100 s at 100 Pa, and then can't return to the gas within a second. A form that loses an H to a metal, or an acidic one to a bare metallic nitride's N or a metal's adsorbed O (whose hop to the metal is assumed), stays instead unless it's over 0.2 eV uphill in free energy, with that H adsorbed or gone as H₂ at 0.1 Pa, and always where we lack the H's energy. The layer is then taken to be complete, unless heat removes one of its molecules, or takes one over the top of a scission on a metal (other than a β hydrogen's), within a second, which may only thin it, and the precursor then has no rate. Nor has it where a form that wouldn't last crosses such a top, or loses one of two fragments other than H, sooner than it returns to the gas. Otherwise, where no form stays the surface is taken to be clean, though a few molecules may still break there, and where only another form does, whose layer wasn't calculated, the precursor has no rate. A layer is full by our own cut-off on what a further molecule gains, and a missing molecule's site is as it was before the inhibitor came. Further bonds, cross-links and reactions of a molecule's leftover ligands are left out, and only a few sorts of loss were searched. A form that has given off a by-product is assumed not to return, though on a hydroxylated oxide it might, by taking a neighbouring OH's proton.", "the_inhibitor's_fate": {"oxidised TiN": {"r²SCAN+rVV10": ["reacts too slowly to stay", "reacts too slowly to stay", "reacts too slowly to stay"], "rev-vdW-DF2": ["reacts too slowly to stay", "reacts too slowly to stay", "reacts too slowly to stay"], "optB88-vdW": ["reacts too slowly to stay", "reacts too slowly to stay", "reacts too slowly to stay"]}, "HfO₂": {"r²SCAN+rVV10": ["thins or decomposes", "thins or decomposes", "thins or decomposes"], "rev-vdW-DF2": ["thins or decomposes", "thins or decomposes", "thins or decomposes"], "optB88-vdW": ["thins or decomposes", "thins or decomposes", "thins or decomposes"], "HSE06-D3(BJ)": ["thins or decomposes", "thins or decomposes", "thins or decomposes"], "ωB97M-V": ["reacts too slowly to stay", "thins or decomposes", "thins or decomposes"]}}, "log10_of_the_precursor's_uptake_on_oxidised TiN_over_that_on_HfO₂": {"without the inhibitor": {"r²SCAN+rVV10": [0.0, 0.0, 0.0], "rev-vdW-DF2": [0.0, 0.0, 0.2], "optB88-vdW": [0.0, 0.0, 0.0], "spread": [0.0, 0.0, 0.2]}}, "at_250_C": {"the inhibitor": "By r²SCAN+rVV10, on oxidised TiN the inhibitor reacts too slowly to stay, and on HfO₂ it thins or decomposes. On oxidised TiN that is the result of our closed, ordered layer of O, and a disordered oxide may well take the inhibitor up. On HfO₂ heat removes a better-held molecule of the layer in very roughly 10^-5 s (C₆H₆N* + H* → aniline, +1.1 eV). What that leaves can differ from the calculated gap. On HfO₂ H₂O removes a better-held molecule of the layer in very roughly 10^-4 s (C₆H₆N* + H₂O → aniline + OH*, -0.2 eV). What that leaves can differ from the calculated gap.", "without the inhibitor": "By r²SCAN+rVV10, on oxidised TiN the precursor is taken up by reacting (O–H* + Hf(NMe₂)₄ → O–Hf(NMe₂)₃* + HNMe₂, with further changes of bonds), at about 10^4 s⁻¹. On oxidised TiN DFT didn't search for a barrier on the way to that path's start, so the rate may be too high. On HfO₂ the precursor is taken up by reacting (O–H* + Hf(NMe₂)₄ → O–Hf(NMe₂)₃* + HNMe₂), at about 10^4 s⁻¹. Its calculated uptake is within tenfold on the two by all 3 methods. It's over 1 s⁻¹ on both by all 3 methods."}}, "run_times": {"about": "Measured hours of all the calculations that this pair draws on, most of which other records share. A card is a GPU.", "programs": ["dft", "dft", "PET-MAD-S 1.6.0", "simple-dftd3 1.7"], "r²SCAN+rVV10": {"core_hours": 1028.01}, "rev-vdW-DF2": {"core_hours": 45.8}, "optB88-vdW": {"core_hours": 40.32}, "HSE06-D3(BJ)": {"core_hours": 34.07, "card_hours": 0.3}, "ωB97M-V": {"core_hours": 98.83, "card_hours": 0.68}, "searches, and other runs": {"core_hours": 466.87, "card_hours": 0.3}}}